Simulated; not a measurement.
{"formula": "MgVGe", "space_group": "P4/nmm", "property": "magnetic ordering temperature, exchange couplings and magnons", "method": {"name": "r²SCAN linear response, with a classical Monte Carlo", "program": "The DFT code and UppASD 6.0.2"}, "notes": ["The spins are turned slightly, with all the electrons free to relax, and the energy is mapped on E = −Σ J e·e over pairs of unit vectors, so a positive J favours parallel spins.", "The Curie–Weiss temperature is much rougher than an ordering temperature, and can have the wrong sign where couplings compete.", "A coupling's neighbours are the number of such pairs that an atom of its first site has, on average.", "The remaining notes are on the crystal's structure and ground state.", "r²SCAN can give a metal moments that are too large, or that the real one lacks, and can choose the wrong order."], "caution": "Some of these results are doubtful; see the notes after them.", "structure": {"origin_choice": 2, "cell": {"a": 3.884, "c": 6.761}, "sites": [["Mg", "2c", 0.25, 0.25, 0.3415], ["V", "2a", 0.75, 0.25, 0], ["Ge", "2c", 0.25, 0.25, 0.7495]], "relaxed_in": "r²SCAN", "starting_structure": "a calculated one from the Alexandria database"}, "values": {"neel_temperature_K": 194, "mean_field_temperature_K": 337, "curie_weiss_temperature_K": -605, "model_keeps_the_order": true, "magnon_bandwidth_meV": 327, "fastest_magnon_speed_km_per_s": 140, "slowest_magnon_speed_km_per_s": 72, "mean_spins_with_what_they_induce_μB": {"V": 1.11}, "chief_couplings": [{"pair": "V–V", "distance_Å": 2.75, "neighbours": 2, "spins": "opposed", "J_meV": -36.9}, {"pair": "V–V", "distance_Å": 2.75, "neighbours": 2, "spins": "parallel", "J_meV": -10.7}, {"pair": "V–V", "distance_Å": 3.88, "neighbours": 4, "spins": "opposed", "J_meV": -12.9}, {"pair": "V–V", "distance_Å": 5.49, "neighbours": 2, "spins": "parallel", "J_meV": 6.4}, {"pair": "V–V", "distance_Å": 5.49, "neighbours": 2, "spins": "parallel", "J_meV": 4.1}, {"pair": "V–V", "distance_Å": 6.14, "neighbours": 4, "spins": "opposed", "J_meV": -3.8}, {"pair": "V–V", "distance_Å": 6.14, "neighbours": 4, "spins": "parallel", "J_meV": -2.6}, {"pair": "V–V", "distance_Å": 8.24, "neighbours": 2, "spins": "parallel", "J_meV": 2.6}, {"pair": "V–V", "distance_Å": 8.24, "neighbours": 2, "spins": "opposed", "J_meV": -1.1}, {"pair": "V–V", "distance_Å": 8.68, "neighbours": 4, "spins": "opposed", "J_meV": -1.3}, {"pair": "V–V", "distance_Å": 8.68, "neighbours": 4, "spins": "opposed", "J_meV": 0.2}, {"pair": "V–V", "distance_Å": 8.71, "neighbours": 8, "spins": "parallel", "J_meV": 0.5}]}, "ground_state": {"method": "r²SCAN", "program": "dft", "energy_above_hull_meV_per_atom": 62, "magnetic_order": "antiferromagnetic"}, "notes_on_the_results": {"notes": ["The state that began with all its spins parallel has lost its moments, and lies 51 meV per spin above this order in r²SCAN, which is far less than parallel spins do in the model. So its spins don't follow the model, and none of these values can be relied on.", "In this calculation it is a metal.", "All of one atom's couplings add up to: V +151 meV. In such a sum each counts as positive where it favours this order. The model fades them out between 12 and 24 Å, and each sum is of the faded ones, though the chief couplings are given whole. Pairs that the crystal's symmetry relates have different couplings in this order, which no Heisenberg model on a rigid lattice would give. The couplings are therefore averaged for all but the magnons, and then add up to: V +87.2 meV. In the model, parallel spins lie 122 meV per spin above this order, with the structure held.", "In the model this order is stable against every small turn, so no spiral, canting or other order lies lower.", "Moments this small change their size as they turn, which the model leaves out, so the temperatures may be wrong by a factor of two or more. Couplings that oppose this order cancel 45% of those that favour it. The Monte Carlo's figure is sensitive to errors in that share.", "The magnons are from linear spin-wave theory without anisotropy. The higher magnons would be broadened by the electrons' spin flips. The model holds these small moments at a fixed size, so its magnons may be far off.", "The response is on a k-mesh of 500 points, with a smearing of 0.1 eV.", "A metal's distant couplings converge slowly. In our test on 142 metals of up to 16 atoms, by the force theorem, a k-mesh 1.5 times as fine, with the couplings faded out by 36 Å, changed the mean-field temperature by a median 1%. It changed those stiffnesses and magnon speeds that we would give as values by a median 3%, and one in ten by over 14%, and it reversed the order's stability against small turns in 9 of the metals."]}, "run_times": {"this_property": ["r²SCAN single point (12 atoms, 72 k-points, spin-polarised, light settings): 11 s on 4 vCPUs (Intel Xeon).", "r²SCAN single point with exchange couplings (12 atoms, 500 k-points, spin-polarised): 7.4 min on 16 vCPUs (Intel Xeon).", "UppASD, classical Heisenberg Monte Carlo temperature scan with the model's ground state and spin waves (4 spins and 2,316 couplings per cell, supercells of some thousands of spins): 8.0 min on 2 vCPUs (AMD EPYC).", "Together these used 2.3 vCPU-hours."]}}